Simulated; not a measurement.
{"formula": "Ca2(SO4)2·H2O", "space_group": "P3_1", "property": "a calculation that gave no result", "of": {"calculation": "Bader's analysis"}, "method": {"name": "Bader's analysis, for the crystal as relaxed in r²SCAN", "program": "dft"}, "notes": ["The remaining notes are on the crystal's structure and ground state.", "The gap in r²SCAN is typically 20 to 30% too narrow, by our tests."], "caution": "The crystal's structure or ground state is in some doubt; see the notes after the results.", "structure": {"cell": {"a": 6.941, "c": 12.917}, "sites": [["Ca", "3a", 0.0223, 0.5158, 0], ["Ca", "3a", 0.0097, 0.434, 0.5175], ["H", "3a", 0.0599, 0.9915, 0.8584], ["H", "3a", -0.0545, 0.8312, 0.2227], ["S", "3a", 0.0117, 0.4687, 0.76], ["S", "3a", 0.4817, 0.034, 0.9235], ["O", "3a", 0.0288, 0.098, 0.534], ["O", "3a", 0.0957, 0.4082, 0.3373], ["O", "3a", 0.1481, 0.642, 0.683], ["O", "3a", 0.1223, 0.6066, 0.179], ["O", "3a", 0.1508, 0.418, 0.8288], ["O", "3a", 0.4205, 0.1819, 0.8688], ["O", "3a", 0.4179, 0.1461, 0.3664], ["O", "3a", 0.4558, 0.2987, 0.6407], ["O", "3a", 0.4532, 0.3462, 0.1615]], "relaxed_in": "r²SCAN", "starting_structure": "a calculated one from the Materials Project"}, "ground_state": {"method": "r²SCAN", "program": "dft", "energy_above_hull_meV_per_atom": 25, "magnetic_order": "none"}, "notes_on_the_results": {"notes": ["The DFT code has no result, since this run didn't finish.", "The remaining notes are on the crystal's structure and ground state.", "Started from a learned potential's guess instead, DFT relaxes the crystal into another form, with space group P3_1 and 11.64 Å³ per atom, which is 9 meV per atom lower.", "Another structure of this formula, a measured one (COD 9012209) in space group C2, lies 16 meV per atom below the crystal."]}, "run_times": {"this_calculation": ["r²SCAN single point with Bader charges, stopped by an error, 3 runs (45 atoms, 75 k-points): 1.8 to 2.8 min each on 16 vCPUs (AMD EPYC), summing to 6.5 min."]}}